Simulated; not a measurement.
{"formula": "Ba3SrSi2O8", "space_group": "P-3m1", "property": "orbital make-up of the electronic states", "method": {"name": "r²SCAN, with Löwdin's projections of the states", "program": "our DFT code", "known_error": "In our tests on 61 crystals, our DFT code and VASP agreed within 0.05 eV on a centre and 1 point on a share nine times in ten, but another choice of orbitals often changes a share by 10 to 60% of itself, and typically moves a centre by 0.1 eV, or by 0.3 for an early metal's d and 0.7 for a metal's p."}, "notes": ["Our DFT code projects the states on free atoms' orbitals, made orthogonal by Löwdin's method, and our own script averages over energy, so counts and shares are approximate.", "A shell's centre is the mean energy of the middle 80% of its filled states, over all its element's atoms, and its marks are the means around their 10% and 90% points. Its count includes its share of the bonds, so a formally empty shell has one too.", "What a shell has below the lowest energy that is counted, as in the 2s bands of N, O and F, is left out, so its count can be short.", "Energies are from the valence-band top, and states are counted down to −12 eV, or −17 for Ba 5p. A shell may have gaps between its marks, so its centre is a mean and needn't be a level. Weight in a distant band can pull a mark far out, and the centre too.", "The shares of the highest filled and the lowest empty state are means over any states that are degenerate with them. Those within 0.3 eV can differ, since a flatter band nearby can outweigh that state.", "The rest of the states lies in shells that aren't named, such as most elements' outer s, or in no orbital, as between the atoms. At the lowest empty state it is so large that the named shells are a poor description. Most metals' empty p shells aren't projected on, so their neighbours' counts and shares take in part of that weight.", "The empty d shells of Ba and Sr are projected on for the shares, and not for the counts.", "The d shells of Ba and Sr are wide enough to take in part of the neighbours' states, so their weight in the filled states can be too high.", "These states are calculated without spin–orbit coupling, which would split Ba 5p.", "The remaining notes are on the crystal's structure and ground state.", "The gap in r²SCAN is typically 20 to 30% too narrow, by our tests."], "values": {"filled_shells": {"Ba 5p": {"electrons_per_atom": 5.9, "centre_eV": -10.74, "lower_mark_eV": -10.9, "upper_mark_eV": -10.1}, "Si 3p": {"electrons_per_atom": 0.9, "centre_eV": -3.25, "lower_mark_eV": -4.7, "upper_mark_eV": -2.0}, "O 2p": {"electrons_per_atom": 5.3, "centre_eV": -1.78, "lower_mark_eV": -4.1, "upper_mark_eV": -0.3}}, "shares_within_0.3_eV_of_the_valence_band_top_percent": {"O 2p": 94, "Ba 5d": 4, "the rest": 2}, "shares_within_0.3_eV_of_the_conduction_band_bottom_percent": {"Ba 5d": 72, "Sr 4d": 11, "O 2p": 6, "Si 3p": 1, "the rest": 10}, "shares_of_the_highest_filled_state_percent": {"O 2p": 96, "Ba 5d": 1, "the rest": 2}, "shares_of_the_lowest_empty_state_percent": {"Ba 5d": 16, "Sr 4d": 7, "Si 3p": 2, "O 2p": 1, "the rest": 75}}, "structure": {"cell": {"a": 5.871, "c": 7.515}, "sites": [["Ba", "1a", 0, 0, 0], ["Ba", "2d", "1/3", "2/3", 0.3234], ["Sr", "1b", 0, 0, 0.5], ["Si", "2d", "1/3", "2/3", 0.7869], ["O", "2d", "1/3", "2/3", 1.0009], ["O", "6i", 0.1833, 0.8167, 0.7046]], "relaxed_in": "r²SCAN", "starting_structure": "a calculated one, made by putting other elements into a structure from the Materials Project or the Crystallography Open Database and relaxing it with the learned potential PET-OMat"}, "ground_state": {"method": "r²SCAN", "program": "our DFT code", "energy_above_hull_meV_per_atom": 43, "magnetic_order": "none"}, "notes_on_the_results": {"notes": ["The highest energy at which Ba 5p holds most of the states is −10.53 eV, and the next band begins 4.95 eV above that."]}, "run_times": {"this_property": ["Our DFT code, r²SCAN single point with density of states, 2 runs (14 atoms, 100 k-points, 968-point k-mesh for the density of states): 16 s each on 16 vCPUs (AMD EPYC).", "Of these, the runs added for the analysis of the shells (methods run: r²SCAN) used 4.3 vCPU-minutes.", "Of these, the runs added for the analysis of the band edges (methods run: r²SCAN) used 4.3 vCPU-minutes.", "A calculation may also rest on runs that weren't added for it."]}}